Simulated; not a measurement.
{"formula": "Mg4TeSe2S", "space_group": "P-4m2", "property": "point defect", "of": {"defect": "Al on Mg's site", "site": ["Mg", "2g", 0, 0.5, 0.1467]}, "method": {"name": "r²SCAN+rVV10 supercell at one k-point, searched from several starting structures in PBEsol, corrected for its size, and set against HSE06's band edges", "program": "VASP 6.6.1, with our DFT code for the band edges and the permittivity, and pydefect 0.10.1 for the correction"}, "notes": ["Charges from +1 to −1 were calculated, in a supercell of 48 atoms whose images lie 9.5 Å apart. There, at one mean-value k-point, away from Γ, VASP relaxed 13 defect structures with PBEsol, and then, with r²SCAN+rVV10, the best at each charge that the defect held. A relaxation stops, often at its first step in the second functional, once it is predicted to gain under 4 meV more in the first or 8 meV in the second, and that gain is counted. One that runs out of steps may have up to 50 meV left. The size correction (after Kumagai and Oba) uses a static permittivity of 6.8 to 6.9 by axis. Of two sites it is on the one that is lowest at a charge of +1, by 0.08 eV in PBEsol. Its other charges were started only there, and on another site its levels may differ.", "The remaining notes are on the crystal's structure and ground state.", "The gap in r²SCAN+rVV10 is typically 20 to 30% too narrow, by our tests."], "caution": "Some of these results are doubtful; see the notes after them.", "values": {"host_band_gap_eV": 2.86, "stable_charges": [1, 0], "further_charges_may_be_stable": true, "transition_levels": [{"charges": "+1/0", "above_valence_band_eV": null, "below_conduction_band_eV": null}], "formation_energy_with_fermi_level_at_valence_band_top_eV": {"+1": -1.39, "0": null, "-1": 4.04}, "formation_energy_with_fermi_level_in_mid_gap_eV": 0.05, "growth_for_these_energies": {"favours_the_defect": "most", "chemical_potentials_from_elements_at_0_K_eV": {"Al": 0.0, "Mg": -1.14}, "in_equilibrium_with": ["the phases into which the crystal would decompose, in its place", "elemental Al", "solid MgTe from the Materials Project", "solid MgAl₂Te₄ (structure by analogy)"]}, "unpaired_electrons": {"+1": 0, "0": 1}}, "structure": {"cell": {"a": 4.259, "c": 11.794}, "sites": [["Mg", "2g", 0, 0.5, 0.1467], ["Mg", "2g", 0, 0.5, 0.6077], ["Te", "1a", 0, 0, 0], ["Se", "2f", 0.5, 0.5, 0.2702], ["S", "1d", 0, 0, 0.5]], "relaxed_in": "r²SCAN+rVV10", "starting_structure": "a calculated one, made by putting other elements into a structure from the Materials Project or the Crystallography Open Database and relaxing it with the learned potential PET-OMat"}, "ground_state": {"method": "r²SCAN+rVV10", "program": "our DFT code", "energy_above_hull_meV_per_atom": 48, "magnetic_order": "none"}, "notes_on_the_results": {"notes": ["Aligned by the mean electrostatic potential, HSE06's valence-band top lies 0.30 eV below r²SCAN+rVV10's, and its conduction-band bottom 0.03 eV above r²SCAN+rVV10's, whose gap is 2.53 eV with the supercell's settings. These values leave out spin–orbit coupling, which narrows the ground state's gap by 0.05 eV. Unless it is said below, a deep level stays put while those edges move, so its depth changes by that edge's shift.", "It isn't known whether the defect can turn negative.", "At a charge of +1, it has 2 Se at 2.44 Å and 2 Te at 2.61 Å, where Mg had 2 Se at 2.58 Å and 2 Te at 2.74 Å. At a charge of 0 the defect has the localised electron. 34% of its orbital is on one Al, with 33% in all on two Se and 19% in all on two Te nearby. The Al's 2 bonds to Se, of 2.44 Å, lengthen by 0.19 Å, and its 2 bonds to Te, of 2.61 Å, lengthen by 0.15 Å.", "At a charge of −1 it or the atoms near it can rearrange, but the best such structure that was found misses being stable by 0.09 eV where it comes nearest: it has 2 Se at 2.52 Å, 1 Te at 2.74 Å and 3 Mg at 2.87 to 3.06 Å, where Mg had 2 Se at 2.58 Å and 2 Te at 2.74 Å (of which 1 Te is now 3.94 Å away), and lies 1.4 Å off the site.", "These energies put the crystal 48 meV per atom above its competing phases of other formulas, so it is taken as level with them, which narrows the chemical potentials' range or fixes them.", "The following capture's numbers are only for information, and aren't settled, since the energy of one of its two charges isn't. At a charge of 0 the defect can capture a hole from the valence-band top, which frees 2.48 eV. The atoms then move, by 4.5 amu^½ Å in mass-weighted distance, and give 0.76 eV to phonons, so the emission peaks at 1.72 eV. Of that relaxation, 0.14 eV is the correction for the cell's size, mostly for the ions' polarisation beyond it. The motion and its forces are only those within the cell. By the forces that set off that motion, the phonons' mean energy is 22 meV, and so the Huang–Rhys factor is 34. That makes the band 0.30 eV wide at half its height in the cold, and 0.48 eV at 300 K. The two states' parabolas cross 0.97 eV up, which is the classical barrier to capture without light. Any error in HSE06's gap passes into these energies.", "At a charge of 0 the electron is loosely trapped. In our tests such ones came out up to 1.1 eV deeper than in HSE06, so that charge's energy and levels aren't settled.", "These numbers aren't settled, and are only for information. With the Fermi level at the valence-band top, the formation energy came out at 1.09 eV at a charge of 0. A localised carrier's energy is from an orbital of the distorted cell without it, and moves with its band edge from r²SCAN to HSE06. Counted from the valence-band top, the runs put the level (+1/0) at 2.48 eV.", "With the Fermi level less than 1.39 eV above the valence-band top its energy is below zero, so it would form until it had pushed the Fermi level back.", "Only the nearest neighbours are listed, so longer bonds may be left out. HSE06 often makes so wide a gap too narrow, by a few tenths of an eV or, in the widest, by over 2 eV, so levels may lie further from one edge or both than is given, and one just inside the true gap may be missed. The edges' error also passes into the formation energies of charged states, and of those with a shallow or localised carrier."], "on_the_method": {"known_error": "Twenty donors' levels were 0.15 eV from measured ones on average, but the seven deeper than 0.1 eV were 0.4 off and the worst 1.4; formation energies were 0.5 eV off for Schottky and Frenkel pairs, nearly all in halides, and a like calculation of neutral oxygen vacancies was 0.8 eV off."}}, "run_times": {"this_property": ["Our DFT code, r²SCAN single point, 2 runs (8 atoms): 8 s (50 k-points) and 14 s (196 k-points) on 4 vCPUs (AMD EPYC).", "Our DFT code, r²SCAN single point with band energies, 2 runs (8 atoms, 50 k-points): 8 s (bands at 11 k-points) and 14 s (bands at 41 k-points) on 4 vCPUs (AMD EPYC).", "Our DFT code, HSE06 single point with band energies (8 atoms, 50 k-points, bands at 3 k-points): 52 s on 16 vCPUs (AMD EPYC).", "Our DFT code, r²SCAN single point with band energies (8 atoms, 147 k-points, bands at 4 k-points): 11 s on 4 vCPUs (AMD EPYC).", "Our DFT code, r²SCAN DFPT Γ-point phonons, permittivity and Born charges with their ground state (8 atoms, 100 k-points, further k-points of its own for the field's response): 35 s on 16 vCPUs (AMD EPYC).", "pydefect, finite-size charge corrections, 18 runs: 2 to 5 s each on 4 vCPUs (AMD EPYC), summing to 46 s.", "Its runs, timed or not, include those on the perfect crystal, and any on an element, but not those behind its hull of competing phases."]}}